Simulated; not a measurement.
{"property": "energy of a planar fault", "host": "AlAs", "host_structure": "zinc-blende", "fault": "intrinsic stacking fault on (1 1 1)", "condition": "2×10²⁰ free electrons per cm³", "series": ["The intrinsic stacking fault on (1 1 1) in zinc-blende AlAs, by free carriers"], "definition": "The energy is the excess over the perfect crystal, for each unit of the fault's area. The carriers have a uniform background of opposite charge in place of dopants, in the neutral crystal's lattice. The smearing weakens their binding, and a deep level can draw only on the carriers of this short cell.", "method": "r²SCAN, with plane waves and PAW, in a periodic cell of 28 atoms with no vacuum, and one fault in its 46 Å. The stacking defines the structure, so none was searched for. The atoms and the cell relaxed along the normal, keeping the threefold symmetry. The plane waves faded out smoothly about a cutoff of 390 eV, with Gaussian smearing of 0.1 eV, and energies are taken to zero width. It was relaxed on 13×13×1 k-points, and its energy is on 25×25×2. The DFT code's search for lower electronic states ran on each final structure, and included magnetic ones. HSE06, PBEsol and LDA repeated it as single points on r²SCAN's structures, at 300, 300 and 300 eV. The structures were scaled by 0.999 for PBEsol and 0.991 for LDA, which brings the pure host to that functional's own volume. HSE06 took the coarser mesh, and its energies add r²SCAN's change from that to the finer one. There is no spin–orbit coupling, and no vibration or temperature. Neighbours are listed out to 3.00 Å, or to 1.22 times the nearest one's distance if that is more.", "known_errors": "Against measured intrinsic, I2 and single Shockley faults in 20 semiconductors, the median error was 10% (6 mJ/m²) in r²SCAN, 11% in HSE06, 18% in PBEsol and 29% in LDA. r²SCAN missed by a factor of 1.7 to 4.6 in ZnO, where it was low, and in GaN, InN, BeO, ZnS and ZnSe, where it was high. Other stackings' energies weren't checked. Cells half as long again moved 14 faults' energies by 1.2 mJ/m² (0.5%) on average, and at most by 9 (2.5%). The effect of strain or of carriers hasn't been checked against measurements.", "fault_energy_mJ_per_m2": {"r2SCAN": 32.5, "HSE06": 28.9, "PBEsol": 23.7, "LDA": 25.2}, "agreement": "The methods agree on the sign. They span 8.8, or 32% of their mean size.", "at_the_fault_r2SCAN": {"energy_for_each_cell_of_the_plane_meV": 28.4, "area_of_that_cell_ang2": 13.96, "on_the_coarser_mesh_mJ_per_m2": 30.4, "expansion_along_the_normal_ang": 0.025, "layers_by_cubic_or_hexagonal_stacking": "cccccchhcccccc", "nearest_inequivalent_atoms": [{"element": "As", "height_ang": -3.71, "stacking": "cubic", "neighbours_ang": "4 Al at 2.460", "bader_charge_e": -2.12}, {"element": "Al", "height_ang": -2.88, "stacking": "hexagonal", "neighbours_ang": "3 As at 2.460, 1 As at 2.468", "bader_charge_e": 2.1}, {"element": "As", "height_ang": -0.41, "stacking": "hexagonal", "neighbours_ang": "3 Al at 2.461, 1 Al at 2.468", "bader_charge_e": -2.11}, {"element": "Al", "height_ang": 0.41, "stacking": "hexagonal", "neighbours_ang": "3 As at 2.461, 1 As at 2.468", "bader_charge_e": 2.1}, {"element": "As", "height_ang": 2.88, "stacking": "hexagonal", "neighbours_ang": "3 Al at 2.460, 1 Al at 2.468", "bader_charge_e": -2.11}, {"element": "Al", "height_ang": 3.7, "stacking": "cubic", "neighbours_ang": "4 As at 2.460", "bader_charge_e": 2.11}]}, "perfect_crystal_r2SCAN": {"space_group": "F-43m (216)", "unstrained_cell_to_which_the_indices_refer": {"a_ang": 5.679, "b_ang": 5.679, "c_ang": 5.679, "alpha": 90.0, "beta": 90.0, "gamma": 90.0}, "bulk_modulus_at_fixed_shape_and_sites_GPa": 76, "unstrained_gap_eV": 1.81, "atoms": [{"element": "As", "neighbours_ang": "4 Al at 2.459", "bader_charge_e": -2.12}, {"element": "Al", "neighbours_ang": "4 As at 2.459", "bader_charge_e": 2.11}]}, "structure_r2SCAN": {"space_group": "P3m1 (156)", "cell_ang": [[4.016, 0.0, 0.0], [2.008, 3.478, 0.0], [0.0, 0.0, 45.926]], "atoms_ang": ["Al 0.000 0.000 -0.013", "As 0.000 0.000 2.446", "Al 4.016 2.318 3.266", "As 4.016 2.318 5.725", "Al 2.008 1.159 6.544", "As 2.008 1.159 9.004", "Al 0.000 0.000 9.822", "As 0.000 0.000 12.282", "Al 4.016 2.318 13.099", "As 4.016 2.318 15.560", "Al 2.008 1.159 16.376", "As 2.008 1.159 18.837", "Al 0.000 0.000 19.661", "As 0.000 0.000 22.129", "Al 2.008 1.159 22.956", "As 2.008 1.159 25.423", "Al 0.000 0.000 26.245", "As 0.000 0.000 28.702", "Al 4.016 2.318 29.524", "As 4.016 2.318 31.981", "Al 2.008 1.159 32.801", "As 2.008 1.159 35.259", "Al 0.000 0.000 36.079", "As 0.000 0.000 38.537", "Al 4.016 2.318 39.357", "As 4.016 2.318 41.815", "Al 2.008 1.159 42.635", "As 2.008 1.159 45.094"]}, "run_times": ["r²SCAN relaxation of the perfect crystal, in the DFT code (2 atoms): 7 s on 8 vCPUs (AMD EPYC).", "r²SCAN relaxation of a fault, with single points of it and of the perfect crystal, in the DFT code (28 atoms): 383 s on 16 vCPUs (AMD EPYC).", "HSE06 single points on r²SCAN's structures, in the DFT code (28 atoms): 1,093 s on 16 vCPUs (AMD EPYC 9755).", "PBEsol search for the perfect crystal's volume, in the DFT code (2 atoms): 4 s on 8 vCPUs (AMD EPYC).", "PBEsol single points on r²SCAN's structures, in the DFT code (28 atoms): 140 s on 16 vCPUs (AMD EPYC).", "LDA search for the perfect crystal's volume, in the DFT code (2 atoms): 10 s on 8 vCPUs (Intel Xeon).", "LDA single points on r²SCAN's structures, in the DFT code (28 atoms): 180 s on 16 vCPUs (AMD EPYC)."]}